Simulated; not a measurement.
{"formula": "InGaWO6", "space_group": "P-31c", "property": "effective masses", "method": {"name": "r²SCAN without spin–orbit coupling or phonons, as the bare bands' conductivity masses, averaged over each edge's carriers at 300 K", "program": "The DFT code and BoltzTraP2 26.3.1", "known_error": "We have no test on bands as narrow as its holes', whose masses depend strongly on the functional, and whose real carriers often hop as small polarons, while in our tests the electrons' masses of 12 semiconductors were 8% off HSE06's."}, "notes": ["A carrier's mass is the harmonic mean over directions.", "The distance to the next band is the least at one k-point, among the states within 0.1 eV of the edge.", "Coordinates of k are in the reciprocal axes of the conventional cell.", "The remaining notes are on the crystal's structure and ground state.", "In a wide-gap oxide of Ti, V, Nb, Ta, Mo or W, the gap in r²SCAN is typically 0 to 15% below the measured edge of absorption, by our tests."], "structure": {"cell": {"a": 5.064, "c": 9.211}, "sites": [["In", "2b", 0, 0, 0], ["Ga", "2c", "1/3", "2/3", 0.25], ["W", "2d", "2/3", "1/3", 0.25], ["O", "12i", 0.0084, 0.3593, 0.6356]], "relaxed_in": "r²SCAN", "starting_structure": "a calculated one from the Alexandria database"}, "values": {"electron_mass_mₑ": 1.5, "electron_masses_by_direction_mₑ": {"in the ab plane": 1.9, "along c": 1.1}, "electron_density_of_states_mass_mₑ": 3.1, "effective_density_of_conduction_states_at_300_K_per_cm3": 1.4e+20, "conduction_bottom_at": "near k = (0.34, 0.31, 0.34)", "distance_to_the_next_conduction_band_eV": 0.05, "hole_mass_mₑ": 4.1, "hole_masses_by_direction_mₑ": {"in the ab plane": 7.7, "along c": 2.1}, "hole_density_of_states_mass_mₑ": 15, "effective_density_of_valence_states_at_300_K_per_cm3": 1.5e+21, "valence_top_at": "near k = (0.25, 0, 0)", "distance_to_the_next_valence_band_eV": 0.0}, "ground_state": {"method": "r²SCAN", "program": "dft", "energy_above_hull_meV_per_atom": 42, "magnetic_order": "none"}, "run_times": {"this_property": ["r²SCAN single point with band energies, 2 runs (18 atoms, 48 k-points): 8 s (bands at 2 k-points) and 11 s (bands at 40 k-points) on 4 vCPUs (AMD EPYC).", "r²SCAN single point with band energies, 4 runs (18 atoms, 48 k-points): from 16 s (bands at 252 k-points) to 23 s (bands at 320 k-points) on 16 vCPUs (AMD EPYC), summing to 76 s.", "BoltzTraP2, band interpolation and Boltzmann transport (18 atoms, 8 bands, 511 irreducible k-points): 11 s on 4 vCPUs (AMD EPYC).", "Together these used 22 vCPU-minutes."]}}